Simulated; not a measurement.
{"formula": "Ca5MgSe6", "space_group": "C2/m", "property": "effective masses", "method": {"name": "r²SCAN+rVV10 without spin–orbit coupling or phonons, as the bare bands' conductivity masses, averaged over each edge's carriers at 300 K", "program": "The DFT code and BoltzTraP2 26.3.1", "known_error": "In our tests against HSE06 with spin–orbit coupling, r²SCAN's mean masses were 8% off for the electrons of 12 semiconductors and 13% off for the holes of nine, which were mostly too light."}, "notes": ["A carrier's mass is the harmonic mean over directions.", "The distance to the next band is the least at one k-point, among the states within 0.1 eV of the edge.", "Coordinates of k are in the reciprocal axes of the conventional cell.", "The remaining notes are on the crystal's structure and ground state.", "The gap in r²SCAN+rVV10 is typically 20 to 30% too narrow, by our tests."], "structure": {"cell": {"a": 7.151, "b": 12.388, "c": 7.148, "beta": 109.49}, "sites": [["Ca", "2a", 0, 0, 0], ["Ca", "4g", 0, 0.3319, 0], ["Ca", "4h", 0, 0.1663, 0.5], ["Mg", "2d", 0, 0.5, 0.5], ["Se", "4i", 0.2591, 0, 0.7428], ["Se", "8j", 0.2426, 0.3386, 0.7437]], "relaxed_in": "r²SCAN+rVV10", "starting_structure": "a calculated one from the Alexandria database"}, "values": {"electron_mass_mₑ": 0.41, "electron_masses_by_direction_mₑ": {"at 2° from [10−1]": 0.4, "across that direction": 0.42}, "electron_density_of_states_mass_mₑ": 1.0, "effective_density_of_conduction_states_at_300_K_per_cm3": 2.5e+19, "conduction_bottom_at": "zone-boundary point k = (0.5, 0.5, −0.5)", "distance_to_the_next_conduction_band_eV": 0.62, "hole_mass_mₑ": 0.81, "hole_masses_by_direction_mₑ": {"along [101]": 0.79, "along b": 0.82, "along [10−1]": 0.84}, "hole_density_of_states_mass_mₑ": 1.3, "effective_density_of_valence_states_at_300_K_per_cm3": 3.8e+19, "valence_top_at": "Γ", "distance_to_the_next_valence_band_eV": 0.0}, "ground_state": {"method": "r²SCAN+rVV10", "program": "dft", "energy_above_hull_meV_per_atom": 19, "magnetic_order": "none"}, "run_times": {"this_property": ["r²SCAN+rVV10 single point with band energies, 6 runs (12 atoms, 36 k-points): from 7 s (bands at 63 k-points) to 21 s (bands at 320 k-points) on 16 vCPUs (AMD EPYC), summing to 84 s.", "BoltzTraP2, band interpolation and Boltzmann transport (12 atoms, 5 bands, 706 irreducible k-points): 30 s on 4 vCPUs (AMD EPYC).", "Together these used 24 vCPU-minutes."]}}